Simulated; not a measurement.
{"material": "monolayer arsenene on NiAl(110)", "family": "contacts to monolayer semiconductors", "design": {"channel": "arsenene", "contact": "NiAl", "face": null}, "system": "monolayer arsenene on NiAl(110)", "channel": "arsenene", "contact": "NiAl", "contact_structure": "B2", "contact_face": "(110)", "method": "One unstrained sheet on a slab of the contact, relaxed in r²SCAN+rVV10 by our DFT code, with 0.1 eV of Gaussian smearing, from a structure that the learned potential PET-MAD had chosen and relaxed. The free sheet's HSE06 band edges, with spin–orbit shifts from r²SCAN in VASP, are placed by the electrostatic potential at the sheet's innermost atoms. The values are the cells' weighted mean.", "check_against_measurements": {"summary": "Against published spectra of 18 monolayers on clean conductors (such as those of Bruix et al.), hole barriers were 0.20 eV off (root mean square, and 0.64 at worst), and the change from one channel to another 0.13 eV off, while three monolayer transistors' electron barriers (Xing et al. and Liu et al.) were 0.16 to 0.63 eV under the calculated ones. The change from one contact to another is much less sure: in those spectra it was 0.23 eV off, no better than predicting no change (0.20), and in devices, mostly of thicker flakes that were calculated as one sheet, it was 0.34 eV off against 0.42, a gain that rests on one laboratory's series, with only 5 of 14 large calculated changes measured at half their size or more. One more measured contact gave no result, as its relaxation didn't settle. A later comparison, with one spectrum each of MoSSe, WSSe, PtTe₂, phosphorene, arsenene and PbI₂ (such as that of Sakano et al.), was worse: their hole barriers were 0.38 eV off (0.73 for phosphorene), and a change of channel 0.41 eV, against 0.73 for predicting none. Beyond those, only the dichalcogenides of Mo and W, PtSe₂, InSe and GaSe were compared. The other properties, the metallic compounds and most of the other contacts weren't.", "properties": {"electron barrier": {"bar": "missed, with an error of 0.23 eV in a change of contact in spectra, against 0.20 for predicting no change, though it met the bar in devices and, over all the spectra, for a change of channel", "least_change_taken_as_resolved": "0.45 eV"}, "hole barrier": {"bar": "missed, with an error of 0.23 eV in a change of contact in spectra, against 0.20 for predicting no change, though it met the bar in devices and, over all the spectra, for a change of channel", "least_change_taken_as_resolved": "0.45 eV"}}, "failed": {"a barrier's change between two contacts, against spectra": "an error in a change of 0.23 eV, against a bar of 0.40 and 0.20 for predicting no change, though it beat that against devices"}}, "limits": "This is an ideal, clean and static contact to an undoped sheet, unlike a metal that is evaporated straight onto one. The free sheet's edges are moved rigidly, which leaves out the contact's screening of the gap and the mixing of their states. Barriers read from transistors can be far lower. Only pure Fe, Co and Ni have spin, and no charge density wave is looked for. The sheet can shift one thin slab's work function by up to about 0.3 eV.", "caution": "Some of these results are doubtful; see the notes after them.", "definitions": "The electron barrier is the sheet's conduction edge less the Fermi level, and the hole barrier the Fermi level less its valence edge. The spacing is between the two facing planes of atoms. The work of separation parts the two without letting either relax.", "free_sheet": {"structure": "buckled honeycomb", "lattice_A": [3.559, 3.559], "ionisation_energy_eV": 5.683, "electron_affinity_eV": 3.578}, "values": {"electron_barrier_eV": 0.682, "hole_barrier_eV": 1.423, "work_function_of_slab_underside_eV": 4.905, "vacuum_level_change_on_adding_sheet_eV": -0.643, "rigid_work_of_separation_J_per_m2": 1.357, "spacing_between_outer_planes_A": 2.338}, "cells": [{"contact_thickness": "5 planes", "contact_strains": [0.0267, -0.003], "area_A2": 153.61, "weight": 0.5, "values": {"electron_barrier_eV": 0.687, "hole_barrier_eV": 1.417, "work_function_of_slab_underside_eV": 4.907, "vacuum_level_change_on_adding_sheet_eV": -0.64, "rigid_work_of_separation_J_per_m2": 1.366, "spacing_between_outer_planes_A": 2.338}, "largest_force_eV_per_A": 0.018, "structure_from_learned_potential": {"cell_A": [[-7.119, 0.0, 0.0], [1.78, -21.578, 0.0], [0.0, 0.0, 26.383]], "symbols": ["As", "As", "As", "As", "As", "As", "As", "As", "As", "As", "As", "As", "As", "As", "As", "As", "As", "As", "As", "As", "As", "As", "As", "As", "As", "As", "As", "As", "Al", "Al", "Al", "Al", "Al", "Al", "Al", "Al", "Al", "Al", "Al", "Al", "Al", "Ni", "Ni", "Ni", "Ni", "Ni", "Ni", "Ni", "Ni", "Ni", "Ni", "Ni", "Ni", "Ni", "Al", "Al", "Al", "Al", "Al", "Al", "Al", "Al", "Al", "Al", "Al", "Al", "Al", "Ni", "Ni", "Ni", "Ni", "Ni", "Ni", "Ni", "Ni", "Ni", "Ni", "Ni", "Ni", "Ni", "Al", "Al", "Al", "Al", "Al", "Al", "Al", "Al", "Al", "Al", "Al", "Al", "Al", "Ni", "Ni", "Ni", "Ni", "Ni", "Ni", "Ni", "Ni", "Ni", "Ni", "Ni", "Ni", "Ni", "Al", "Al", "Al", "Al", "Al", "Al", "Al", "Al", "Al", "Al", "Al", "Al", "Al", "Ni", "Ni", "Ni", "Ni", "Ni", "Ni", "Ni", "Ni", "Ni", "Ni", "Ni", "Ni", "Ni", "Al", "Al", "Al", "Al", "Al", "Al", "Al", "Al", "Al", "Al", "Al", "Al", "Al", "Ni", "Ni", "Ni", "Ni", "Ni", "Ni", "Ni", "Ni", "Ni", "Ni", "Ni", "Ni", "Ni"], "positions_A": [[-6.345, -34.426, 17.464], [-4.623, -33.495, 19.011], [-8.34, -31.562, 17.387], [-6.664, -30.345, 18.772], [-2.978, -34.667, 17.498], [-1.147, -33.61, 18.826], [-4.758, -31.432, 17.649], [-2.916, -30.384, 18.888], [-6.666, -28.478, 17.037], [-5.228, -27.252, 18.599], [-8.192, -25.246, 17.724], [-6.435, -24.116, 18.991], [-3.121, -28.179, 17.76], [-1.831, -26.848, 19.383], [-4.704, -25.084, 17.328], [-2.949, -24.594, 19.105], [-6.888, -22.217, 17.478], [-4.954, -21.173, 18.662], [-8.24, -19.097, 17.642], [-6.542, -18.071, 19.091], [-3.091, -21.859, 17.234], [-1.47, -21.175, 18.966], [-4.942, -19.041, 17.448], [-3.045, -18.067, 18.762], [-6.39, -16.099, 17.628], [-4.606, -15.038, 19.032], [-2.878, -15.947, 17.477], [-1.071, -14.918, 18.844], [-0.545, -19.894, 15.132], [-0.41, -14.954, 15.063], [-2.863, -18.268, 15.063], [-0.255, -9.975, 15.121], [-2.767, -13.283, 15.056], [-5.226, -16.556, 15.121], [-0.141, -5.004, 15.044], [-2.627, -8.284, 15.024], [-5.076, -11.573, 15.068], [0.053, 0.02, 15.051], [-2.465, -3.32, 15.132], [-4.929, -6.64, 15.165], [-4.75, -1.695, 15.108], [-2.955, -20.749, 15.127], [-2.84, -15.799, 15.209], [-5.241, -19.038, 15.174], [-2.666, -10.69, 15.169], [-5.115, -13.992, 15.177], [-0.51, -17.4, 15.06], [-2.5, -5.821, 15.077], [-5.001, -9.126, 15.006], [-0.467, -12.519, 15.204], [-2.224, -0.81, 15.216], [-4.887, -4.157, 15.061], [-0.219, -7.472, 15.071], [-0.018, -2.55, 15.155], [0.684, -18.258, 13.117], [0.821, -13.279, 13.117], [-1.643, -16.598, 13.117], [-6.16, -8.299, 13.117], [-1.506, -11.619, 13.117], [-3.97, -14.938, 13.117], [-6.024, -3.32, 13.117], [-1.369, -6.639, 13.117], [-3.833, -9.959, 13.117], [-4.107, -19.918, 13.117], [-1.232, -1.66, 13.117], [-3.696, -4.98, 13.117], [-3.559, 0.0, 13.117], [-1.711, -19.088, 13.093], [-1.574, -14.109, 13.093], [-4.039, -17.428, 13.093], [-1.438, -9.129, 13.093], [-3.902, -12.449, 13.093], [0.753, -15.768, 13.093], [-1.301, -4.15, 13.093], [-3.765, -7.469, 13.093], [0.89, -10.789, 13.093], [0.616, -20.748, 13.093], [-3.628, -2.49, 13.093], [-6.092, -5.809, 13.093], [-5.955, -0.83, 13.093], [-5.202, -16.598, 11.084], [-5.065, -11.619, 11.084], [-0.411, -14.938, 11.084], [-4.928, -6.639, 11.084], [-0.274, -9.959, 11.084], [-2.738, -13.279, 11.084], [-4.792, -1.66, 11.084], [-0.137, -4.98, 11.084], [-2.601, -8.299, 11.084], [-2.875, -18.258, 11.084], [0.0, 0.0, 11.084], [-2.464, -3.32, 11.084], [-0.548, -19.918, 11.084], [-0.479, -17.428, 11.08], [-0.342, -12.449, 11.08], [-2.806, -15.768, 11.08], [-0.205, -7.469, 11.08], [-2.67, -10.789, 11.08], [-5.134, -14.109, 11.08], [-0.068, -2.49, 11.08], [-2.533, -5.809, 11.08], [-4.997, -9.129, 11.08], [-5.271, -19.088, 11.08], [-2.396, -0.83, 11.08], [-4.86, -4.15, 11.08], [-2.943, -20.748, 11.08], [-3.97, -14.938, 9.05], [-3.833, -9.959, 9.05], [0.821, -13.279, 9.05], [-3.696, -4.98, 9.05], [-6.16, -8.299, 9.05], [-1.506, -11.619, 9.05], [-1.78, -21.578, 9.05], [-6.024, -3.32, 9.05], [-1.369, -6.639, 9.05], [-1.643, -16.598, 9.05], [-4.107, -19.918, 9.05], [-1.232, -1.66, 9.05], [0.684, -18.258, 9.05], [0.753, -15.768, 9.1], [0.89, -10.789, 9.1], [-1.574, -14.109, 9.1], [-6.092, -5.809, 9.1], [-1.438, -9.129, 9.1], [-3.902, -12.449, 9.1], [-5.955, -0.83, 9.1], [-1.301, -4.15, 9.1], [-3.765, -7.469, 9.1], [-4.039, -17.428, 9.1], [0.616, -20.748, 9.1], [-3.628, -2.49, 9.1], [-1.711, -19.088, 9.1], [-2.738, -13.279, 7.0], [-2.601, -8.299, 7.0], [-5.065, -11.619, 7.0], [-2.464, -3.32, 7.0], [-4.928, -6.639, 7.0], [-0.274, -9.959, 7.0], [-0.548, -19.918, 7.0], [-4.792, -1.66, 7.0], [-0.137, -4.98, 7.0], [-0.411, -14.938, 7.0], [-2.875, -18.258, 7.0], [-5.339, -21.578, 7.0], [-5.202, -16.598, 7.0], [-5.134, -14.109, 7.126], [-4.997, -9.129, 7.126], [-0.342, -12.449, 7.126], [-4.86, -4.15, 7.126], [-0.205, -7.469, 7.126], [-2.67, -10.789, 7.126], [-2.943, -20.748, 7.126], [-0.068, -2.49, 7.126], [-2.533, -5.809, 7.126], [-2.806, -15.768, 7.126], [-5.271, -19.088, 7.126], [-2.396, -0.83, 7.126], [-0.479, -17.428, 7.126]]}, "structure_after_dft": {"cell_A": [[-7.119, 0.0, 0.0], [1.78, -21.578, 0.0], [0.0, 0.0, 26.383]], "symbols": ["As", "As", "As", "As", "As", "As", "As", "As", "As", "As", "As", "As", "As", "As", "As", "As", "As", "As", "As", "As", "As", "As", "As", "As", "As", "As", "As", "As", "Al", "Al", "Al", "Al", "Al", "Al", "Al", "Al", "Al", "Al", "Al", "Al", "Al", "Ni", "Ni", "Ni", "Ni", "Ni", "Ni", "Ni", "Ni", "Ni", "Ni", "Ni", "Ni", "Ni", "Al", "Al", "Al", "Al", "Al", "Al", "Al", "Al", "Al", "Al", "Al", "Al", "Al", "Ni", "Ni", "Ni", "Ni", "Ni", "Ni", "Ni", "Ni", "Ni", "Ni", "Ni", "Ni", "Ni", "Al", "Al", "Al", "Al", "Al", "Al", "Al", "Al", "Al", "Al", "Al", "Al", "Al", "Ni", "Ni", "Ni", "Ni", "Ni", "Ni", "Ni", "Ni", "Ni", "Ni", "Ni", "Ni", "Ni", "Al", "Al", "Al", "Al", "Al", "Al", "Al", "Al", "Al", "Al", "Al", "Al", "Al", "Ni", "Ni", "Ni", "Ni", "Ni", "Ni", "Ni", "Ni", "Ni", "Ni", "Ni", "Ni", "Ni", "Al", "Al", "Al", "Al", "Al", "Al", "Al", "Al", "Al", "Al", "Al", "Al", "Al", "Ni", "Ni", "Ni", "Ni", "Ni", "Ni", "Ni", "Ni", "Ni", "Ni", "Ni", "Ni", "Ni"], "positions_A": [[-6.378, -34.463, 17.43], [-4.647, -33.505, 18.921], [-8.327, -31.534, 17.37], [-6.654, -30.274, 18.724], [-2.967, -34.66, 17.428], [-1.147, -33.591, 18.788], [-4.781, -31.417, 17.595], [-2.939, -30.389, 18.84], [-6.646, -28.416, 16.99], [-5.169, -27.224, 18.569], [-8.123, -25.257, 17.69], [-6.364, -24.117, 18.912], [-3.089, -28.182, 17.724], [-1.777, -26.845, 19.342], [-4.612, -25.13, 17.206], [-2.883, -24.573, 19.022], [-6.811, -22.229, 17.405], [-4.913, -21.169, 18.663], [-8.266, -19.143, 17.629], [-6.549, -18.058, 19.013], [-3.071, -21.884, 17.211], [-1.406, -21.242, 18.917], [-4.92, -19.05, 17.43], [-3.046, -18.096, 18.784], [-6.482, -16.104, 17.53], [-4.681, -15.048, 18.93], [-2.914, -15.987, 17.468], [-1.131, -14.943, 18.837], [-0.535, -19.882, 15.121], [-0.407, -14.943, 15.067], [-2.854, -18.267, 15.064], [-0.275, -9.985, 15.102], [-2.773, -13.282, 15.052], [-5.213, -16.548, 15.098], [-0.148, -5.014, 15.042], [-2.618, -8.297, 15.028], [-5.087, -11.586, 15.054], [0.055, 0.029, 15.051], [-2.467, -3.34, 15.116], [-4.926, -6.642, 15.14], [-4.744, -1.683, 15.092], [-2.93, -20.744, 15.119], [-2.831, -15.803, 15.188], [-5.238, -19.022, 15.151], [-2.682, -10.701, 15.146], [-5.121, -14.0, 15.156], [-0.492, -17.386, 15.05], [-2.514, -5.854, 15.084], [-5.01, -9.141, 15.029], [-0.473, -12.514, 15.167], [-2.251, -0.819, 15.17], [-4.92, -4.146, 15.08], [-0.196, -7.478, 15.057], [-0.023, -2.537, 15.12], [0.684, -18.258, 13.113], [0.821, -13.279, 13.113], [-1.643, -16.598, 13.113], [-6.16, -8.299, 13.113], [-1.506, -11.619, 13.113], [-3.97, -14.938, 13.113], [-6.024, -3.32, 13.113], [-1.369, -6.639, 13.113], [-3.833, -9.959, 13.113], [-4.107, -19.918, 13.113], [-1.232, -1.66, 13.113], [-3.696, -4.98, 13.113], [-3.559, 0.0, 13.113], [-1.711, -19.088, 13.106], [-1.574, -14.109, 13.106], [-4.039, -17.428, 13.106], [-1.438, -9.129, 13.106], [-3.902, -12.449, 13.106], [0.753, -15.768, 13.106], [-1.301, -4.15, 13.106], [-3.765, -7.469, 13.106], [0.89, -10.789, 13.106], [0.616, -20.748, 13.106], [-3.628, -2.49, 13.106], [-6.092, -5.809, 13.106], [-5.955, -0.83, 13.106], [-5.202, -16.598, 11.098], [-5.065, -11.619, 11.098], [-0.411, -14.938, 11.098], [-4.928, -6.639, 11.098], [-0.274, -9.959, 11.098], [-2.738, -13.279, 11.098], [-4.792, -1.66, 11.098], [-0.137, -4.98, 11.098], [-2.601, -8.299, 11.098], [-2.875, -18.258, 11.098], [0.0, 0.0, 11.098], [-2.464, -3.32, 11.098], [-0.548, -19.918, 11.098], [-0.479, -17.428, 11.089], [-0.342, -12.449, 11.089], [-2.806, -15.768, 11.089], [-0.205, -7.469, 11.089], [-2.67, -10.789, 11.089], [-5.134, -14.109, 11.089], [-0.068, -2.49, 11.089], [-2.533, -5.809, 11.089], [-4.997, -9.129, 11.089], [-5.271, -19.088, 11.089], [-2.396, -0.83, 11.089], [-4.86, -4.15, 11.089], [-2.943, -20.748, 11.089], [-3.97, -14.938, 9.082], [-3.833, -9.959, 9.082], [0.821, -13.279, 9.082], [-3.696, -4.98, 9.082], [-6.16, -8.299, 9.082], [-1.506, -11.619, 9.082], [-1.78, -21.578, 9.082], [-6.024, -3.32, 9.082], [-1.369, -6.639, 9.082], [-1.643, -16.598, 9.082], [-4.107, -19.918, 9.082], [-1.232, -1.66, 9.082], [0.684, -18.258, 9.082], [0.753, -15.768, 9.099], [0.89, -10.789, 9.099], [-1.574, -14.109, 9.099], [-6.092, -5.809, 9.099], [-1.438, -9.129, 9.099], [-3.902, -12.449, 9.099], [-5.955, -0.83, 9.099], [-1.301, -4.15, 9.099], [-3.765, -7.469, 9.099], [-4.039, -17.428, 9.099], [0.616, -20.748, 9.099], [-3.628, -2.49, 9.099], [-1.711, -19.088, 9.099], [-2.738, -13.279, 7.004], [-2.601, -8.299, 7.004], [-5.065, -11.619, 7.004], [-2.464, -3.32, 7.004], [-4.928, -6.639, 7.004], [-0.274, -9.959, 7.004], [-0.548, -19.918, 7.004], [-4.792, -1.66, 7.004], [-0.137, -4.98, 7.004], [-0.411, -14.938, 7.004], [-2.875, -18.258, 7.004], [-5.339, -21.578, 7.004], [-5.202, -16.598, 7.004], [-5.134, -14.109, 7.176], [-4.997, -9.129, 7.176], [-0.342, -12.449, 7.176], [-4.86, -4.15, 7.176], [-0.205, -7.469, 7.176], [-2.67, -10.789, 7.176], [-2.943, -20.748, 7.176], [-0.068, -2.49, 7.176], [-2.533, -5.809, 7.176], [-2.806, -15.768, 7.176], [-5.271, -19.088, 7.176], [-2.396, -0.83, 7.176], [-0.479, -17.428, 7.176]]}}, {"contact_thickness": "6 planes", "contact_strains": [0.0267, -0.003], "area_A2": 153.61, "weight": 0.5, "values": {"electron_barrier_eV": 0.676, "hole_barrier_eV": 1.429, "work_function_of_slab_underside_eV": 4.902, "vacuum_level_change_on_adding_sheet_eV": -0.645, "rigid_work_of_separation_J_per_m2": 1.348, "spacing_between_outer_planes_A": 2.339}, "largest_force_eV_per_A": 0.023, "structure_from_learned_potential": {"cell_A": [[-7.119, 0.0, 0.0], [1.78, -21.578, 0.0], [0.0, 0.0, 28.401]], "symbols": ["As", "As", "As", "As", "As", "As", "As", "As", "As", "As", "As", "As", "As", "As", "As", "As", "As", "As", "As", "As", "As", "As", "As", "As", "As", "As", "As", "As", "Al", "Al", "Al", "Al", "Al", "Al", "Al", "Al", "Al", "Al", "Al", "Al", "Al", "Ni", "Ni", "Ni", "Ni", "Ni", "Ni", "Ni", "Ni", "Ni", "Ni", "Ni", "Ni", "Ni", "Al", "Al", "Al", "Al", "Al", "Al", "Al", "Al", "Al", "Al", "Al", "Al", "Al", "Ni", "Ni", "Ni", "Ni", "Ni", "Ni", "Ni", "Ni", "Ni", "Ni", "Ni", "Ni", "Ni", "Al", "Al", "Al", "Al", "Al", "Al", "Al", "Al", "Al", "Al", "Al", "Al", "Al", "Ni", "Ni", "Ni", "Ni", "Ni", "Ni", "Ni", "Ni", "Ni", "Ni", "Ni", "Ni", "Ni", "Al", "Al", "Al", "Al", "Al", "Al", "Al", "Al", "Al", "Al", "Al", "Al", "Al", "Ni", "Ni", "Ni", "Ni", "Ni", "Ni", "Ni", "Ni", "Ni", "Ni", "Ni", "Ni", "Ni", "Al", "Al", "Al", "Al", "Al", "Al", "Al", "Al", "Al", "Al", "Al", "Al", "Al", "Ni", "Ni", "Ni", "Ni", "Ni", "Ni", "Ni", "Ni", "Ni", "Ni", "Ni", "Ni", "Ni", "Al", "Al", "Al", "Al", "Al", "Al", "Al", "Al", "Al", "Al", "Al", "Al", "Al", "Ni", "Ni", "Ni", "Ni", "Ni", "Ni", "Ni", "Ni", "Ni", "Ni", "Ni", "Ni", "Ni"], "positions_A": [[-6.344, -34.426, 19.482], [-4.622, -33.494, 21.031], [-8.339, -31.562, 19.406], [-6.663, -30.344, 20.792], [-2.976, -34.666, 19.517], [-1.146, -33.608, 20.846], [-4.759, -31.432, 19.666], [-2.916, -30.384, 20.905], [-6.666, -28.478, 19.057], [-5.226, -27.253, 20.619], [-8.193, -25.245, 19.743], [-6.435, -24.116, 21.009], [-3.12, -28.179, 19.777], [-1.83, -26.849, 21.401], [-4.703, -25.084, 19.346], [-2.949, -24.594, 21.124], [-6.888, -22.216, 19.497], [-4.954, -21.172, 20.682], [-8.24, -19.096, 19.661], [-6.542, -18.07, 21.111], [-3.091, -21.859, 19.254], [-1.47, -21.174, 20.986], [-4.942, -19.041, 19.468], [-3.045, -18.067, 20.781], [-6.389, -16.098, 19.647], [-4.606, -15.038, 21.053], [-2.878, -15.946, 19.496], [-1.07, -14.917, 20.863], [-0.544, -19.894, 17.151], [-0.409, -14.954, 17.082], [-2.863, -18.267, 17.082], [-0.255, -9.975, 17.139], [-2.767, -13.283, 17.074], [-5.226, -16.556, 17.14], [-0.14, -5.004, 17.062], [-2.626, -8.283, 17.042], [-5.075, -11.572, 17.087], [0.054, 0.02, 17.069], [-2.466, -3.32, 17.151], [-4.928, -6.64, 17.183], [-4.749, -1.695, 17.126], [-2.954, -20.749, 17.147], [-2.84, -15.798, 17.229], [-5.24, -19.038, 17.193], [-2.665, -10.69, 17.188], [-5.115, -13.991, 17.196], [-0.51, -17.4, 17.079], [-2.499, -5.821, 17.096], [-5.001, -9.126, 17.025], [-0.467, -12.519, 17.224], [-2.223, -0.81, 17.234], [-4.888, -4.157, 17.08], [-0.219, -7.472, 17.09], [-0.018, -2.549, 17.174], [0.684, -18.258, 15.138], [0.821, -13.279, 15.138], [-1.643, -16.598, 15.138], [-6.16, -8.299, 15.138], [-1.506, -11.619, 15.138], [-3.97, -14.938, 15.138], [-6.024, -3.32, 15.138], [-1.369, -6.639, 15.138], [-3.833, -9.959, 15.138], [-4.107, -19.918, 15.138], [-1.232, -1.66, 15.138], [-3.696, -4.98, 15.138], [-3.559, 0.0, 15.138], [-1.711, -19.088, 15.111], [-1.574, -14.109, 15.111], [-4.039, -17.428, 15.111], [-1.438, -9.129, 15.111], [-3.902, -12.449, 15.111], [0.753, -15.768, 15.111], [-1.301, -4.15, 15.111], [-3.765, -7.469, 15.111], [0.89, -10.789, 15.111], [0.616, -20.748, 15.111], [-3.628, -2.49, 15.111], [-6.092, -5.809, 15.111], [-5.955, -0.83, 15.111], [-5.202, -16.598, 13.098], [-5.065, -11.619, 13.098], [-0.411, -14.938, 13.098], [-4.928, -6.639, 13.098], [-0.274, -9.959, 13.098], [-2.738, -13.279, 13.098], [-4.792, -1.66, 13.098], [-0.137, -4.98, 13.098], [-2.601, -8.299, 13.098], [-2.875, -18.258, 13.098], [0.0, 0.0, 13.098], [-2.464, -3.32, 13.098], [-0.548, -19.918, 13.098], [-0.479, -17.428, 13.111], [-0.342, -12.449, 13.111], [-2.806, -15.768, 13.111], [-0.205, -7.469, 13.111], [-2.67, -10.789, 13.111], [-5.134, -14.109, 13.111], [-0.068, -2.49, 13.111], [-2.533, -5.809, 13.111], [-4.997, -9.129, 13.111], [-5.271, -19.088, 13.111], [-2.396, -0.83, 13.111], [-4.86, -4.15, 13.111], [-2.943, -20.748, 13.111], [-3.97, -14.938, 11.089], [-3.833, -9.959, 11.089], [0.821, -13.279, 11.089], [-3.696, -4.98, 11.089], [-6.16, -8.299, 11.089], [-1.506, -11.619, 11.089], [-1.78, -21.578, 11.089], [-6.024, -3.32, 11.089], [-1.369, -6.639, 11.089], [-1.643, -16.598, 11.089], [-4.107, -19.918, 11.089], [-1.232, -1.66, 11.089], [0.684, -18.258, 11.089], [0.753, -15.768, 11.072], [0.89, -10.789, 11.072], [-1.574, -14.109, 11.072], [-6.092, -5.809, 11.072], [-1.438, -9.129, 11.072], [-3.902, -12.449, 11.072], [-5.955, -0.83, 11.072], [-1.301, -4.15, 11.072], [-3.765, -7.469, 11.072], [-4.039, -17.428, 11.072], [0.616, -20.748, 11.072], [-3.628, -2.49, 11.072], [-1.711, -19.088, 11.072], [-2.738, -13.279, 9.046], [-2.601, -8.299, 9.046], [-5.065, -11.619, 9.046], [-2.464, -3.32, 9.046], [-4.928, -6.639, 9.046], [-0.274, -9.959, 9.046], [-0.548, -19.918, 9.046], [-4.792, -1.66, 9.046], [-0.137, -4.98, 9.046], [-0.411, -14.938, 9.046], [-2.875, -18.258, 9.046], [-5.339, -21.578, 9.046], [-5.202, -16.598, 9.046], [-5.134, -14.109, 9.102], [-4.997, -9.129, 9.102], [-0.342, -12.449, 9.102], [-4.86, -4.15, 9.102], [-0.205, -7.469, 9.102], [-2.67, -10.789, 9.102], [-2.943, -20.748, 9.102], [-0.068, -2.49, 9.102], [-2.533, -5.809, 9.102], [-2.806, -15.768, 9.102], [-5.271, -19.088, 9.102], [-2.396, -0.83, 9.102], [-0.479, -17.428, 9.102], [-1.506, -11.619, 7.0], [-1.369, -6.639, 7.0], [-3.833, -9.959, 7.0], [-1.232, -1.66, 7.0], [-3.696, -4.98, 7.0], [-6.16, -8.299, 7.0], [0.684, -18.258, 7.0], [-3.559, 0.0, 7.0], [-6.024, -3.32, 7.0], [0.821, -13.279, 7.0], [-1.643, -16.598, 7.0], [-4.107, -19.918, 7.0], [-3.97, -14.938, 7.0], [-3.902, -12.449, 7.123], [-3.765, -7.469, 7.123], [0.89, -10.789, 7.123], [-3.628, -2.49, 7.123], [-6.092, -5.809, 7.123], [-1.438, -9.129, 7.123], [-1.711, -19.088, 7.123], [-5.955, -0.83, 7.123], [-1.301, -4.15, 7.123], [-1.574, -14.109, 7.123], [-4.039, -17.428, 7.123], [0.616, -20.748, 7.123], [0.753, -15.768, 7.123]]}, "structure_after_dft": {"cell_A": [[-7.119, 0.0, 0.0], [1.78, -21.578, 0.0], [0.0, 0.0, 28.401]], "symbols": ["As", "As", "As", "As", "As", "As", "As", "As", "As", "As", "As", "As", "As", "As", "As", "As", "As", "As", "As", "As", "As", "As", "As", "As", "As", "As", "As", "As", "Al", "Al", "Al", "Al", "Al", "Al", "Al", "Al", "Al", "Al", "Al", "Al", "Al", "Ni", "Ni", "Ni", "Ni", "Ni", "Ni", "Ni", "Ni", "Ni", "Ni", "Ni", "Ni", "Ni", "Al", "Al", "Al", "Al", "Al", "Al", "Al", "Al", "Al", "Al", "Al", "Al", "Al", "Ni", "Ni", "Ni", "Ni", "Ni", "Ni", "Ni", "Ni", "Ni", "Ni", "Ni", "Ni", "Ni", "Al", "Al", "Al", "Al", "Al", "Al", "Al", "Al", "Al", "Al", "Al", "Al", "Al", "Ni", "Ni", "Ni", "Ni", "Ni", "Ni", "Ni", "Ni", "Ni", "Ni", "Ni", "Ni", "Ni", "Al", "Al", "Al", "Al", "Al", "Al", "Al", "Al", "Al", "Al", "Al", "Al", "Al", "Ni", "Ni", "Ni", "Ni", "Ni", "Ni", "Ni", "Ni", "Ni", "Ni", "Ni", "Ni", "Ni", "Al", "Al", "Al", "Al", "Al", "Al", "Al", "Al", "Al", "Al", "Al", "Al", "Al", "Ni", "Ni", "Ni", "Ni", "Ni", "Ni", "Ni", "Ni", "Ni", "Ni", "Ni", "Ni", "Ni", "Al", "Al", "Al", "Al", "Al", "Al", "Al", "Al", "Al", "Al", "Al", "Al", "Al", "Ni", "Ni", "Ni", "Ni", "Ni", "Ni", "Ni", "Ni", "Ni", "Ni", "Ni", "Ni", "Ni"], "positions_A": [[-6.386, -34.46, 19.439], [-4.658, -33.504, 20.933], [-8.332, -31.526, 19.377], [-6.666, -30.263, 20.741], [-2.967, -34.645, 19.436], [-1.147, -33.572, 20.802], [-4.796, -31.414, 19.617], [-2.947, -30.39, 20.855], [-6.65, -28.414, 19.0], [-5.173, -27.233, 20.584], [-8.135, -25.251, 19.691], [-6.377, -24.115, 20.925], [-3.094, -28.184, 19.736], [-1.772, -26.848, 21.343], [-4.632, -25.124, 19.232], [-2.893, -24.575, 21.031], [-6.812, -22.224, 19.419], [-4.911, -21.163, 20.674], [-8.263, -19.136, 19.637], [-6.546, -18.049, 21.016], [-3.07, -21.879, 19.219], [-1.408, -21.238, 20.926], [-4.917, -19.045, 19.435], [-3.043, -18.091, 20.79], [-6.478, -16.093, 19.534], [-4.676, -15.029, 20.937], [-2.915, -15.979, 19.473], [-1.134, -14.946, 20.846], [-0.534, -19.879, 17.134], [-0.406, -14.943, 17.08], [-2.851, -18.263, 17.076], [-0.269, -9.984, 17.122], [-2.773, -13.282, 17.068], [-5.213, -16.546, 17.112], [-0.144, -5.012, 17.054], [-2.618, -8.294, 17.04], [-5.085, -11.582, 17.07], [0.057, 0.033, 17.062], [-2.465, -3.336, 17.126], [-4.923, -6.638, 17.156], [-4.741, -1.685, 17.109], [-2.925, -20.744, 17.124], [-2.831, -15.798, 17.19], [-5.238, -19.019, 17.156], [-2.679, -10.7, 17.147], [-5.121, -14.0, 17.156], [-0.492, -17.385, 17.059], [-2.51, -5.848, 17.091], [-5.005, -9.136, 17.033], [-0.472, -12.514, 17.172], [-2.246, -0.815, 17.181], [-4.916, -4.147, 17.083], [-0.197, -7.476, 17.065], [-0.019, -2.534, 17.128], [0.684, -18.258, 15.124], [0.821, -13.279, 15.124], [-1.643, -16.598, 15.124], [-6.16, -8.299, 15.124], [-1.506, -11.619, 15.124], [-3.97, -14.938, 15.124], [-6.024, -3.32, 15.124], [-1.369, -6.639, 15.124], [-3.833, -9.959, 15.124], [-4.107, -19.918, 15.124], [-1.232, -1.66, 15.124], [-3.696, -4.98, 15.124], [-3.559, 0.0, 15.124], [-1.711, -19.088, 15.122], [-1.574, -14.109, 15.122], [-4.039, -17.428, 15.122], [-1.438, -9.129, 15.122], [-3.902, -12.449, 15.122], [0.753, -15.768, 15.122], [-1.301, -4.15, 15.122], [-3.765, -7.469, 15.122], [0.89, -10.789, 15.122], [0.616, -20.748, 15.122], [-3.628, -2.49, 15.122], [-6.092, -5.809, 15.122], [-5.955, -0.83, 15.122], [-5.202, -16.598, 13.108], [-5.065, -11.619, 13.108], [-0.411, -14.938, 13.108], [-4.928, -6.639, 13.108], [-0.274, -9.959, 13.108], [-2.738, -13.279, 13.108], [-4.792, -1.66, 13.108], [-0.137, -4.98, 13.108], [-2.601, -8.299, 13.108], [-2.875, -18.258, 13.108], [0.0, 0.0, 13.108], [-2.464, -3.32, 13.108], [-0.548, -19.918, 13.108], [-0.479, -17.428, 13.114], [-0.342, -12.449, 13.114], [-2.806, -15.768, 13.114], [-0.205, -7.469, 13.114], [-2.67, -10.789, 13.114], [-5.134, -14.109, 13.114], [-0.068, -2.49, 13.114], [-2.533, -5.809, 13.114], [-4.997, -9.129, 13.114], [-5.271, -19.088, 13.114], [-2.396, -0.83, 13.114], [-4.86, -4.15, 13.114], [-2.943, -20.748, 13.114], [-3.97, -14.938, 11.106], [-3.833, -9.959, 11.106], [0.821, -13.279, 11.106], [-3.696, -4.98, 11.106], [-6.16, -8.299, 11.106], [-1.506, -11.619, 11.106], [-1.78, -21.578, 11.106], [-6.024, -3.32, 11.106], [-1.369, -6.639, 11.106], [-1.643, -16.598, 11.106], [-4.107, -19.918, 11.106], [-1.232, -1.66, 11.106], [0.684, -18.258, 11.106], [0.753, -15.768, 11.088], [0.89, -10.789, 11.088], [-1.574, -14.109, 11.088], [-6.092, -5.809, 11.088], [-1.438, -9.129, 11.088], [-3.902, -12.449, 11.088], [-5.955, -0.83, 11.088], [-1.301, -4.15, 11.088], [-3.765, -7.469, 11.088], [-4.039, -17.428, 11.088], [0.616, -20.748, 11.088], [-3.628, -2.49, 11.088], [-1.711, -19.088, 11.088], [-2.738, -13.279, 9.083], [-2.601, -8.299, 9.083], [-5.065, -11.619, 9.083], [-2.464, -3.32, 9.083], [-4.928, -6.639, 9.083], [-0.274, -9.959, 9.083], [-0.548, -19.918, 9.083], [-4.792, -1.66, 9.083], [-0.137, -4.98, 9.083], [-0.411, -14.938, 9.083], [-2.875, -18.258, 9.083], [-5.339, -21.578, 9.083], [-5.202, -16.598, 9.083], [-5.134, -14.109, 9.107], [-4.997, -9.129, 9.107], [-0.342, -12.449, 9.107], [-4.86, -4.15, 9.107], [-0.205, -7.469, 9.107], [-2.67, -10.789, 9.107], [-2.943, -20.748, 9.107], [-0.068, -2.49, 9.107], [-2.533, -5.809, 9.107], [-2.806, -15.768, 9.107], [-5.271, -19.088, 9.107], [-2.396, -0.83, 9.107], [-0.479, -17.428, 9.107], [-1.506, -11.619, 7.008], [-1.369, -6.639, 7.008], [-3.833, -9.959, 7.008], [-1.232, -1.66, 7.008], [-3.696, -4.98, 7.008], [-6.16, -8.299, 7.008], [0.684, -18.258, 7.008], [-3.559, 0.0, 7.008], [-6.024, -3.32, 7.008], [0.821, -13.279, 7.008], [-1.643, -16.598, 7.008], [-4.107, -19.918, 7.008], [-3.97, -14.938, 7.008], [-3.902, -12.449, 7.178], [-3.765, -7.469, 7.178], [0.89, -10.789, 7.178], [-3.628, -2.49, 7.178], [-6.092, -5.809, 7.178], [-1.438, -9.129, 7.178], [-1.711, -19.088, 7.178], [-5.955, -0.83, 7.178], [-1.301, -4.15, 7.178], [-1.574, -14.109, 7.178], [-4.039, -17.428, 7.178], [0.616, -20.748, 7.178], [0.753, -15.768, 7.178]]}}], "notes_on_the_results": {"notes": ["in the first cell, the atoms of the sheet's lowest plane differ in height by 0.7 Å, so the barriers are means over unlike places", "in the second cell, the atoms of the sheet's lowest plane differ in height by 0.7 Å, so the barriers are means over unlike places", "a bond in the sheet has changed by over 10%, so the barriers only say where the free sheet's edges would lie"]}, "run_times": ["starting structure from the learned potential PET-MAD, 2 runs (158 to 184 atoms): 120 to 186 s each on 16 vCPUs (AMD EPYC, Intel Xeon).", "r²SCAN+rVV10 relaxation in our DFT code, 2 runs (158 to 184 atoms): 947 to 1,588 s each on 60 vCPUs (AMD EPYC).", "r²SCAN+rVV10 single point in our DFT code, 2 runs (158 to 184 atoms): 250 to 347 s each on 60 vCPUs (AMD EPYC).", "r²SCAN+rVV10 single points on the whole and its two parts in our DFT code, 2 runs (158 to 184 atoms): 400 to 794 s each on 60 vCPUs (AMD EPYC)."]}